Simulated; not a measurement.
{"formula": "Zr3S4", "space_group": "Cmmm", "property": "Bader charges", "method": {"name": "r²SCAN, with Bader's analysis of the density", "program": "our DFT code", "known_error": "In our tests on over 100 crystals, our DFT code's and VASP's mean charges of an element differed by 0.01 e in the median, and by about 0.3 e at most, in perchlorates, where our DFT code's match a calculation with all the electrons."}, "notes": ["Sites are numbered by element in the order of the structure's list, and are given only where an element's atoms differ by 0.05 e or more.", "A Bader charge is not an oxidation state: in a salt it's usually smaller, and in an alloy it also counts how the atoms share the space.", "Our own script averages the atoms' charges, and gives any maximum of the density on a bond between two like atoms of a non-metal or metalloid to those atoms.", "Electrons between the atoms, as in an electride, count as an atom's unless the density has a maximum there."], "structure": {"cell": {"a": 7.351, "b": 10.202, "c": 3.675}, "sites": [["Zr", "2a", 0, 0, 0], ["Zr", "4f", 0.25, 0.25, 0.5], ["S", "4h", 0.2528, 0, 0.5], ["S", "4i", 0, 0.26, 0]], "relaxed_in": "r²SCAN", "starting_structure": "a calculated one from the Materials Project"}, "values": {"mean_charges_e": {"Zr": 1.85, "S": -1.39}, "charges_of_unlike_sites_e": {"S1": -1.32, "S2": -1.45}, "mean_basin_volumes_Å3": {"Zr": 13.4, "S": 24.4}}, "ground_state": {"method": "r²SCAN", "program": "our DFT code", "energy_above_hull_meV_per_atom": 54, "magnetic_order": "none"}, "notes_on_the_results": {"notes": ["The remaining notes are on the crystal's structure and ground state.", "Another structure of this formula, one from the Materials Project in space group P-1, lies 19 meV per atom below the crystal."]}, "run_times": {"this_property": ["Our DFT code, r²SCAN single point with Bader charges (7 atoms, 672 k-points): 17 s on 4 vCPUs (AMD EPYC)."]}}